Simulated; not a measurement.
{"material": "amorphous Ti₅₁Nb₃₅Ta₁₄ oxide", "family": "optical oxide films and glasses", "design": {"base": "Ti", "second": "Ta", "second_percent": 14, "third": "Nb", "third_percent": 35, "fourth": null, "fourth_percent": 0}, "nominal_atomic_percent": {"Nb": 10.79, "O": 69.18, "Ta": 4.31, "Ti": 15.72}, "method": "One cell of this glass, which learned potentials quenched from the melt and DFT then relaxed. One cell's values scatter about the glass's. Springs kept the hot anions from pairing. So fast a quench leaves more disorder than a real glass has, and the composition may really crystallise or unmix. VASP then calculated the cells in r²SCAN+rVV10 at one k-point, without spin. A learned potential proposes how the ions follow a strain or a field, and directions in which it slides are pinned. That can leave one cell's modulus a fifth too high. The moduli are Voigt's averages, an upper bound. Neighbours are counted within 1.32 times the cation's usual distance to its three nearest anions, and their means are over the cations. The mean bond length averages each kind of bond's median. The formation energy is from the elements' crystals and molecules, with no correction. The electrons' responses are plain r²SCAN's. The spectrum is of independent electrons on a finer mesh, with the empty bands raised by HSE06's shift. Tauc's line is fitted where α is 30,000 to 200,000 per cm, and no gap is given where it ends well below the cells' lowest transitions. The index is at 633 nm, from ε∞ in a finite field, with that spectrum's dispersion.", "check_against_measurements": {"summary": "Against measurements on dense films and bulk glasses of oxides and oxynitrides, this method's mean error, and its root-mean-square error in a change, were: density 1% low and 5% (45 cases); Young's modulus 18% low and 21% (29 cases); index 1% high and 3% (34 cases); dielectric constant κ 3% low and 37% (76 cases); Tauc gap 13% low and 23% (31 cases, and 1 with no value). Over amorphous materials of all sorts, they were 1% high and 2% for 50 bond lengths, and 1% high and 13% for 53 coordination numbers. No formation energy or thermal conductivity was compared.", "properties": {"density": {"bar": "met", "least_change_taken_as_resolved": "12%"}, "Young's modulus": {"bar": "missed, with an error in a change of 21% (23% among films), against a bar of 11% and 64% for predicting no change", "least_change_taken_as_resolved": "26%"}, "refractive index": {"bar": "missed, with an error in a change of 4.1% among films, against a bar of 3.5% and 19% for predicting no change", "least_change_taken_as_resolved": "7%"}, "dielectric constant κ": {"bar": "missed, with an error in a change of 37% (45% among films), against a bar of 15% and 90% for predicting no change", "least_change_taken_as_resolved": "57%"}, "Tauc gap": {"bar": "missed, with an error in a change of 23%, against a bar of 9% and 39% for predicting no change", "least_change_taken_as_resolved": "26%"}, "mean bond length": {"bar": "missed, with an error in a change of 2.7% among films, against a bar of 2% and 22% for predicting no change", "least_change_taken_as_resolved": "4%"}, "mean coordination number": {"bar": "missed, with an error in a change of 13% (15% among films), against a bar of 10% and 69% for predicting no change", "least_change_taken_as_resolved": "17%"}}}, "atoms_in_the_cell": {"Nb": 12, "O": 72, "Ta": 4, "Ti": 16}, "density_g_per_cm3": 4.589, "youngs_modulus_gpa": 85.805, "mean_coordination": 5.5, "mean_bond_length_angstrom": 1.939, "formation_energy_ev_per_atom": -3.072, "static_dielectric_constant": 23.659, "refractive_index": 2.254, "tauc_gap_ev": 4.287, "bulk_modulus_gpa": 58.79, "shear_modulus_gpa": 34.138, "electronic_dielectric_constant": 4.807, "hse06_gap_between_levels_at_gamma_ev": 4.289, "failures": [], "structure_from_the_learned_potential": {"cubic_cell_side_angstrom": 11.093, "positions_angstrom": {"Nb": [[3.973, 10.31, 2.138], [9.357, 10.447, 0.605], [4.946, 7.009, 2.427], [2.266, 8.535, 7.617], [7.976, 6.488, 1.268], [5.537, 3.079, 1.665], [3.45, 3.315, 6.345], [10.462, 3.462, 8.824], [9.115, 3.049, 1.604], [8.801, 7.721, 9.205], [1.261, 4.014, 2.871], [5.364, 7.27, 9.951]], "O": [[5.029, 8.792, 2.896], [3.75, 6.793, 0.936], [4.319, 2.92, 0.149], [5.816, 9.457, 9.854], [2.52, 1.783, 5.74], [9.644, 2.684, 3.486], [7.204, 2.436, 2.769], [1.802, 6.923, 8.478], [3.816, 9.91, 0.343], [1.358, 2.279, 3.412], [0.735, 2.355, 9.461], [5.631, 0.293, 2.031], [10.62, 7.863, 9.379], [10.799, 8.197, 3.968], [7.97, 2.725, 5.597], [10.949, 3.826, 1.623], [8.304, 8.077, 4.584], [8.676, 9.121, 10.627], [7.365, 0.574, 7.359], [1.157, 6.506, 5.798], [0.826, 10.861, 4.69], [2.328, 8.9, 2.516], [2.783, 4.319, 1.879], [9.479, 2.947, 10.773], [7.89, 9.27, 8.249], [3.91, 8.199, 9.075], [2.065, 5.123, 10.509], [10.815, 3.636, 6.997], [9.194, 10.025, 6.231], [8.768, 10.816, 3.978], [2.954, 0.82, 9.929], [5.14, 2.71, 6.078], [3.336, 2.976, 8.228], [4.072, 6.427, 3.907], [6.708, 6.827, 6.087], [6.475, 4.534, 4.497], [6.09, 2.795, 9.197], [6.77, 7.058, 8.88], [3.388, 8.031, 6.034], [8.833, 1.025, 1.523], [7.168, 3.017, 0.495], [7.89, 0.57, 10.133], [3.599, 10.146, 7.357], [9.007, 7.257, 7.358], [6.278, 7.339, 0.619], [0.763, 9.125, 6.799], [10.649, 5.198, 9.484], [8.423, 4.794, 1.94], [8.703, 2.989, 8.424], [2.743, 0.535, 2.362], [10.551, 9.652, 1.857], [0.975, 6.24, 3.063], [5.143, 0.478, 8.975], [4.797, 2.663, 3.333], [8.578, 6.355, 10.576], [0.137, 4.409, 4.495], [1.936, 9.742, 9.195], [7.938, 9.831, 1.952], [6.805, 6.676, 2.977], [3.763, 10.649, 4.439], [9.148, 5.367, 5.052], [3.713, 5.268, 6.779], [9.218, 7.49, 2.055], [10.884, 0.012, 10.701], [0.843, 7.402, 0.562], [6.673, 0.776, 4.586], [0.422, 0.387, 7.76], [6.161, 9.458, 6.129], [10.018, 1.366, 5.831], [2.66, 4.315, 4.768], [5.388, 4.89, 1.642], [4.767, 5.499, 9.991]], "Ta": [[1.135, 0.454, 9.468], [9.804, 3.26, 5.264], [0.829, 6.496, 10.025], [7.767, 8.404, 6.409]], "Ti": [[10.978, 6.345, 4.597], [7.732, 2.436, 9.902], [4.371, 9.625, 5.811], [9.211, 9.151, 3.308], [10.918, 10.703, 6.205], [7.435, 6.015, 4.665], [2.201, 0.802, 4.201], [3.609, 5.022, 0.32], [0.836, 8.081, 2.308], [7.35, 0.437, 2.796], [4.013, 10.122, 9.591], [4.402, 2.192, 9.451], [6.884, 10.725, 8.925], [2.964, 6.041, 5.395], [8.173, 0.686, 5.783], [6.244, 2.735, 4.579]]}}, "structure_relaxed_by_dft": {"cubic_cell_side_angstrom": 11.077, "positions_angstrom": {"Nb": [[3.981, 10.326, 2.14], [9.34, 10.432, 0.605], [4.941, 6.994, 2.38], [2.291, 8.496, 7.579], [7.978, 6.495, 1.294], [5.518, 3.066, 1.658], [3.438, 3.309, 6.352], [10.447, 3.452, 8.836], [9.088, 3.056, 1.622], [8.799, 7.688, 9.208], [1.246, 4.034, 2.875], [5.343, 7.235, 9.932]], "O": [[5.004, 8.777, 2.871], [3.747, 6.78, 0.885], [4.29, 2.922, 0.14], [5.812, 9.412, 9.83], [2.512, 1.782, 5.718], [9.622, 2.693, 3.474], [7.186, 2.446, 2.789], [1.812, 6.904, 8.469], [3.823, 9.875, 0.341], [1.339, 2.295, 3.406], [0.737, 2.346, 9.46], [5.629, 0.325, 2.009], [10.623, 7.89, 9.374], [10.813, 8.218, 3.996], [7.955, 2.719, 5.59], [10.919, 3.864, 1.625], [8.326, 8.056, 4.594], [8.657, 9.082, 10.641], [7.372, 0.566, 7.377], [1.178, 6.518, 5.816], [0.828, 10.844, 4.654], [2.316, 8.927, 2.512], [2.771, 4.328, 1.874], [9.468, 2.968, 10.755], [7.886, 9.235, 8.259], [3.915, 8.187, 9.019], [2.017, 5.082, 10.475], [10.794, 3.621, 6.996], [9.185, 10.0, 6.238], [8.763, 10.823, 3.986], [2.958, 0.818, 9.905], [5.12, 2.692, 6.083], [3.318, 2.98, 8.228], [4.058, 6.386, 3.852], [6.699, 6.834, 6.085], [6.438, 4.536, 4.503], [6.089, 2.794, 9.198], [6.775, 7.02, 8.888], [3.408, 8.029, 5.987], [8.81, 1.028, 1.527], [7.154, 2.993, 0.506], [7.911, 0.543, 10.139], [3.606, 10.144, 7.302], [9.013, 7.239, 7.358], [6.28, 7.311, 0.61], [0.791, 9.121, 6.766], [10.606, 5.219, 9.423], [8.379, 4.787, 1.959], [8.7, 2.932, 8.399], [2.737, 0.567, 2.322], [10.538, 9.645, 1.878], [0.982, 6.257, 3.105], [5.145, 0.464, 8.974], [4.778, 2.663, 3.334], [8.596, 6.339, 10.599], [0.116, 4.437, 4.496], [1.955, 9.725, 9.155], [7.93, 9.814, 1.978], [6.793, 6.687, 2.981], [3.772, 10.66, 4.39], [9.11, 5.341, 5.071], [3.741, 5.264, 6.727], [9.236, 7.47, 2.108], [10.872, 11.058, 10.694], [0.836, 7.384, 0.582], [6.651, 0.776, 4.589], [0.392, 0.375, 7.757], [6.166, 9.463, 6.127], [10.005, 1.358, 5.809], [2.626, 4.297, 4.755], [5.377, 4.88, 1.646], [4.731, 5.47, 9.947]], "Ta": [[1.133, 0.437, 9.455], [9.793, 3.269, 5.273], [0.81, 6.498, 10.007], [7.772, 8.409, 6.415]], "Ti": [[10.959, 6.367, 4.633], [7.735, 2.409, 9.885], [4.378, 9.626, 5.774], [9.216, 9.137, 3.33], [10.912, 10.679, 6.18], [7.411, 6.004, 4.67], [2.195, 0.809, 4.173], [3.565, 4.986, 0.284], [0.832, 8.093, 2.311], [7.352, 0.44, 2.801], [4.0, 10.105, 9.59], [4.401, 2.18, 9.435], [6.88, 10.691, 8.929], [2.964, 6.02, 5.343], [8.161, 0.691, 5.785], [6.226, 2.732, 4.578]]}}, "run_times": ["melt and quench on the learned potential PET-MAD-S 1.6, 6 runs (97 to 104 atoms): 7,587 to 10,010 s each on 4 vCPUs (AMD EPYC).", "r²SCAN+rVV10 relaxation in VASP, 6 runs (97 to 104 atoms): 351 to 4,065 s each on 16 vCPUs (AMD EPYC, Intel Xeon).", "r²SCAN response to a field in VASP, 4 runs (97 to 104 atoms): 2,014 to 4,780 s each on 16 vCPUs (AMD EPYC, Intel Xeon).", "r²SCAN+rVV10 force constants in VASP, 4 runs (97 to 104 atoms): 649 to 964 s each on 16 vCPUs (AMD EPYC, Intel Xeon).", "r²SCAN+rVV10 elastic constants in VASP, 5 runs (97 to 104 atoms): 1,034 to 1,301 s each on 16 vCPUs (AMD EPYC, Intel Xeon).", "HSE06 levels in VASP, 4 runs (97 to 104 atoms): 209 to 343 s each on 16 vCPUs (AMD EPYC, Intel Xeon).", "r²SCAN optical spectrum in VASP, 4 runs (97 to 104 atoms): 534 to 812 s each on 16 vCPUs (AMD EPYC, Intel Xeon).", "r²SCAN+rVV10 elastic constants in VASP, with no result: 1,729 s on 16 vCPUs (AMD EPYC)."]}